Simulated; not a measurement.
{"formula": "LaAsS", "space_group": "Pnma", "property": "optical response and colour of a metal", "method": {"name": "r²SCAN", "program": "dft", "known_error": "In our tests on 21 metals, its reflectance near 633 nm missed the measured one by 4 percentage points in the median, but by 19 to 28 in copper, TiN and AuAl₂, and in an earlier test by 38 in VN."}, "notes": ["The spectrum is that of independent particles, without local fields or spin–orbit coupling. The free electrons' damping isn't calculated, but taken as 0.1 eV. The transitions between bands are smeared by 0.1 eV, and their lifetimes, which would smooth peaks and dips, are left out.", "A reflectance is a flat surface's at normal incidence, and the colour is that of its mirror reflection in daylight. They and ε are means over polarisations. The film is free-standing and has that mean ε, and the sunlight is AM1.5G. The sphere is far smaller than the wavelength, and a value for a range is a mean over photon energy.", "r²SCAN misplaces the f levels of La, so the transitions from or to them are unreliable."], "caution": "Some of these results are doubtful; see the notes after them.", "structure": {"cell": {"a": 17.788, "b": 3.972, "c": 4.08}, "sites": [["La", "4c", 0.1464, 0.25, 0.2299], ["As", "4c", 0.0025, 0.25, 0.6982], ["S", "4c", 0.3142, 0.25, 0.2328]], "relaxed_in": "r²SCAN", "starting_structure": "a calculated one from the Materials Project"}, "values": {"unscreened_plasma_energy_of_free_electrons_eV": null, "polarisation_of_plasmon_and_onset": "none, as they are those of the mean ε", "lowest_plasmon_eV": null, "interband_onset_eV": null, "reflectance_percent": {"450 nm": 42, "550 nm": 37, "633 nm": 36, "650 nm": 36}, "permittivity_at_633_nm": {"ε1": 10, "ε2": 8.1}, "interband_ε2": {"0.5 eV": 12, "0.75 eV": 8.9, "1 eV": 9.6, "1.25 eV": 9.8, "1.5 eV": 9.0, "2 eV": 8.1, "3 eV": 7.3, "5 eV": 10}, "colour_CIELAB": {"L*": 68, "a*": -2, "b*": -4, "C*": 5}, "sunlight_absorbed_by_an_opaque_piece_percent": 62, "daylight_through_a_10_nm_film_percent": 38, "width_of_hyperbolic_range_eV": 0.0, "absorption_of_a_small_sphere_in_water_um2_per_um3": {"400 to 700 nm": 11, "700 to 1350 nm": 3.6}, "mean_interband_ε2_from_800_to_2500_nm": 9.6}, "ground_state": {"method": "r²SCAN", "program": "dft", "energy_above_hull_meV_per_atom": 0, "magnetic_order": "none"}, "notes_on_the_results": {"notes": ["In this method it is a semimetal, whose few free carriers depend on how the Fermi level is smeared. Their plasma energy comes out about 0.4 eV (0.0 along a, 0.7 along b and 0.3 along c), which is too rough to count as a value, and the plasmon gets none either.", "Up to 8 eV, the mean ε₂ of the transitions between bands has local peaks of 13 at 2.5 eV and 11 at 5.2 eV. It is already over 1 at 0.3 eV, the lowest energy that is looked at, so no onset is given.", "At 633 nm, by axis, ε is 8.9 + 2.8i along a, 5.8 + 13i along b and 16 + 9.0i along c. Depending on the polarisation, it reflects 26% along a, 41% along b and 40% along c, a contrast of 14 points by the unrounded values.", "The absorption of a small sphere of it in water has no strong, clear peak between 0.5 and 5 eV, but rises to 36 μm² per μm³ by 5 eV. The sphere's plasmon needs ε₁ near −3.5 and a small ε₂.", "From 6.16 eV to 7.00 eV, ε₁ is negative for one polarisation and positive for another, and that is the widest of several such stretches. But to count as hyperbolic it has to be larger in size than ε₂ in both, and no such range is 0.05 eV wide. Within that stretch it comes nearest at 6.36 eV, where ε is 0.91 + 7.0i along a, −1.2 + 8.7i along b and −0.84 + 8.2i along c.", "The remaining notes are on the crystal's structure and ground state.", "Learned potentials relaxed some other structures of this formula and put them higher, and DFT didn't calculate them, so one may still be lower.", "The ground state's bands, in r²SCAN, touch or overlap only slightly, and that functional can close a real gap."]}, "run_times": {"this_property": ["r²SCAN single point with independent-particle optics (12 atoms, 140 k-points, 129 empty bands): 24 min on 4 vCPUs (AMD EPYC)."]}}